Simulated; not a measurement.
{"formula": "Ti4CO5", "space_group": "C2/m", "property": "orbital make-up of the electronic states", "method": {"name": "r²SCAN+U (U = 1.4 eV on Ti), with Löwdin's projections of the states", "program": "our DFT code", "known_error": "In our tests on eleven compounds of Cr to Ni, VASP's U, which acts on other orbitals than our DFT code's, gave the d states 1 to 9 points more of the valence edge, in one made the lowest empty state another band's, and moved the d states' centre up by up to 0.4 eV and the anion's p down by up to 0.6 in the five where those were compared, while another choice of orbitals often changes a share by 10 to 60% of itself."}, "notes": ["Our DFT code projects the states on free atoms' orbitals, made orthogonal by Löwdin's method, and our own script averages over energy, so counts and shares are approximate.", "A shell's centre is the mean energy of the middle 80% of its filled states, over all its element's atoms, and its marks are the means around their 10% and 90% points. Its count includes its share of the bonds, so a formally empty shell has one too.", "What a shell has below the lowest energy that is counted, as in the 2s bands of N, O and F, is left out, so its count can be short.", "Energies are from the Fermi level, and states are counted down to −12 eV. A shell may have gaps between its marks, so its centre is a mean and needn't be a level. Weight in a distant band can pull a mark far out, and the centre too.", "The U lowers the filled states of the shell that it acts on and raises the empty ones, so these figures depend on its size.", "Densities of states are of both spins, and are converged to about 5%, except beside narrow peaks and in dips. Those at the Fermi level are averaged over about 0.1 eV, so beside a steep edge they take in its tail.", "The rest of the states lies in shells that aren't named, such as most elements' outer s, or in no orbital, as between the atoms. Most metals' empty p shells aren't projected on, so their neighbours' counts and shares take in part of that weight."], "caution": "The crystal's structure or ground state is in some doubt; see the notes after the results.", "structure": {"cell": {"a": 12.669, "b": 2.996, "c": 5.975, "beta": 105.33}, "sites": [["Ti", "4i", 0.17, 0, 0.119], ["Ti", "4i", 0.4956, 0, 0.2541], ["C", "2a", 0, 0, 0], ["O", "2c", 0, 0, 0.5], ["O", "4i", 0.3327, 0, 0.1271], ["O", "4i", 0.3377, 0, 0.6876]], "relaxed_in": "r²SCAN+U (U = 1.4 eV on Ti)", "starting_structure": "a calculated one from the Alexandria database"}, "values": {"filled_shells": {"Ti 3d": {"electrons_per_atom": 2.2, "centre_eV": -4.91, "lower_mark_eV": -7.4, "upper_mark_eV": -0.5}, "C 2p": {"electrons_per_atom": 3.4, "centre_eV": -4.22, "lower_mark_eV": -6.8, "upper_mark_eV": -3.0}, "O 2p": {"electrons_per_atom": 4.9, "centre_eV": -5.87, "lower_mark_eV": -7.4, "upper_mark_eV": -4.0}}, "states_at_the_fermi_level_per_eV_per_atom": 0.31, "mean_states_per_eV_per_atom_in_ranges_from_the_fermi_level": {"−1.5 to 0 eV": 0.13, "−0.3 to 0 eV": 0.21, "0 to 0.3 eV": 0.58, "0 to 1.5 eV": 0.84}, "shares_at_the_fermi_level_percent": {"Ti 3d": 87, "O 2p": 10, "C 2p": 1, "the rest": 2}, "states_at_the_fermi_level_per_eV_per_atom_of_its_element": {"Ti 3d": 0.68, "C 2p": 0.04, "O 2p": 0.064}}, "ground_state": {"method": "r²SCAN+U", "program": "our DFT code", "energy_above_hull_meV_per_atom": 53, "magnetic_order": "none"}, "notes_on_the_results": {"notes": ["Within 1.5 eV of the Fermi level the density of states, per eV and atom and averaged over about 0.1 eV, is highest (1.69) at the upper end of that range. Within 1.5 eV of the Fermi level it is lowest (0.025) at the lower end of that range.", "The remaining notes are on the crystal's structure and ground state.", "The crystal comes out as a metal with its U, which suits insulators: a U favours moments, and an order of charges or orbitals that would open a gap can be missed."]}, "run_times": {"this_property": ["Our DFT code, r²SCAN+U single point with density of states (10 atoms, 864 k-points, 5,808-point k-mesh for the density of states): 59 s on 16 vCPUs (AMD EPYC)."]}}